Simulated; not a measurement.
{"formula": "YScSe2", "space_group": "R-3m", "property": "electric field gradients and quadrupole couplings", "method": {"name": "r²SCAN", "program": "dft", "known_error": "In our tests on 74 crystals, 83 quadrupole couplings of various elements lay typically 10% from the measured ones, and within 25% four times in five, though small ones can be far off."}, "notes": ["The gradients are for atoms at rest. Vzz is the tensor's principal value of largest size. A coupling is the size of eQVzz/h, for the isotope's tabulated quadrupole moment Q (Stone, IAEA, INDC(NDS)-0833, 2021)."], "caution": "Some of these results are doubtful; see the notes after them.", "values": {"sites": {"Y": {"Vzz_1e21_V_per_m2": -0.24, "asymmetry": 0.0}, "Sc": {"Vzz_1e21_V_per_m2": 0.01}, "Se": {"Vzz_1e21_V_per_m2": -0.01}}}, "structure": {"cell": {"a": 3.968, "c": 19.459}, "sites": [["Y", "3a", 0, 0, 0], ["Sc", "3b", 0, 0, 0.5], ["Se", "6c", 0, 0, 0.2448]], "relaxed_in": "r²SCAN", "starting_structure": "a calculated one from the Alexandria database"}, "ground_state": {"method": "r²SCAN", "program": "dft", "energy_above_hull_meV_per_atom": 26, "magnetic_order": "none"}, "notes_on_the_results": {"notes": ["At Sc, a coarser mesh of k-points changes the gradient by 58%.", "At Y and Se, a coarser mesh of k-points may change the gradient by up to a quarter, or by 0.04 × 10²¹ V/m² where it is small.", "At Sc the asymmetry comes out as 0.00, with Vzz along c, and 45Sc's coupling and highest NQR line as 0.064 and 0.014 MHz. Only Vzz is given as a value, and it shows only that the gradient is near zero, since in a metal so small a one may be mostly the k-mesh's noise.", "At Se the asymmetry comes out as 0.00. Only Vzz is given as a value, and it shows only that the gradient is near zero, since in a metal so small a one may be mostly the k-mesh's noise.", "The remaining notes are on the crystal's structure and ground state.", "Another structure of this formula, one from Alexandria in space group R3m, lies 13 meV per atom below the crystal."]}, "run_times": {"this_property": ["r²SCAN single point with electric field gradients, 2 runs (4 atoms): 14 s (5,324 k-points) and 15 s (10,976 k-points) on 16 vCPUs (Intel Xeon)."]}}